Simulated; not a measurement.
{"formula": "LaHfSbO6", "space_group": "P312", "property": "refractive index and optical absorption", "method": {"name": "r²SCAN by independent particles, moved to HSE06's gap, without excitons, local fields, phonons or spin–orbit coupling", "program": "dft", "known_error": "In our tests on 54 crystals with direct gaps over 1.2 eV, it missed the refractive index measured below the gap by 3% on average, while Abbe numbers were about a quarter too high, and absorption near the edge was often only half the measured."}, "notes": ["If p, d or f levels of Sb form a band edge, spin–orbit coupling mixes them, which can brighten a weak or forbidden transition, though not one that parity forbids, and can shrink the spread between polarisations. r²SCAN misplaces the f levels of La, so the transitions from or to them are unreliable.", "The remaining notes are on the crystal's structure and ground state.", "The gap in r²SCAN is typically 20 to 30% too narrow, by our tests."], "structure": {"cell": {"a": 5.394, "c": 5.153}, "sites": [["La", "1a", 0, 0, 0], ["Hf", "1d", "1/3", "2/3", 0.5], ["Sb", "1f", "2/3", "1/3", 0.5], ["O", "6l", 0.3747, 0.0131, 0.285]], "relaxed_in": "r²SCAN", "starting_structure": "a calculated one, made by putting other elements into a structure from the Materials Project or the Crystallography Open Database and relaxing it with the learned potential PET-OMat"}, "values": {"refractive_index_at_long_wavelengths": 1.9, "electronic_permittivity": 3.62, "refractive_index_at_589_nm": 1.93, "refractive_index_at_589_nm_by_polarisation": {"across c": 1.95, "along c": 1.89}, "birefringence_at_long_wavelengths": 0.06, "birefringence_at_589_nm": 0.064, "abbe_number": 44, "onset_of_direct_absorption_at_1_per_μm_eV": 5.56, "onset_above_band_gap_eV": 0.36, "onset_of_direct_absorption_at_10_per_μm_eV": 6.09, "direct_absorption_at_589_nm_per_μm": 0, "efficiency_of_an_ideal_solar_cell_0.5_μm_thick_by_direct_absorption_percent": 0.0}, "ground_state": {"method": "r²SCAN", "program": "dft", "energy_above_hull_meV_per_atom": 37, "magnetic_order": "none"}, "notes_on_the_results": {"notes": ["Every transition is moved up by 1.10 eV, which makes the least direct gap 5.25 eV, as in HSE06. The band gap in HSE06 is 5.20 eV, and without phonons nothing is absorbed between the two.", "The transition across r²SCAN's least direct gap, at Γ, is weak: its Kane energy 2|p|²/m is 0.03 eV, as a mean over polarisations (0.00 across c and 0.10 along c). The first transition at that point whose mean Kane energy is 1 eV or more lies 0.23 eV higher.", "Direct absorption that is under 1 per μm, but can still matter in a thick piece, begins at the least direct gap of 5.25 eV.", "Some polarisation reaches 1 per μm at 5.51 eV, and at 5.67 eV all of them do, a spread of 0.15 eV. By axis, it is first reached at 5.67 eV across c and 5.51 eV along c.", "Up to 12 eV, the mean ε₂, smoothed, has peaks of 2.8 at 6.7 eV, 5.2 at 8.8 eV and 5.9 at 10.1 eV.", "The onsets share the error of HSE06's gap. In our tests on crystals other than halides to which it gave 4 to 6 eV, HSE06 missed 14 measured band gaps by 0.4 eV on average, nearly always too narrow, and 28 edges of absorption by as much, either way."]}, "run_times": {"this_property": ["HSE06 single point with band energies (9 atoms, 4×4×4 k-mesh, bands at 1 k-point): 18 s on 16 vCPUs (AMD EPYC).", "r²SCAN single point with independent-particle optics, 2 runs (9 atoms, 150 k-points): 16 s (1 k-point for the optics, 34 empty bands) and 4.2 min (46 empty bands) on 4 vCPUs (AMD EPYC).", "Together these used 23 vCPU-minutes."]}}